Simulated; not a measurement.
{"formula": "Mg2MnNi2", "space_group": "Immm", "property": "plasma frequency and Fermi velocity", "method": {"name": "r²SCAN", "program": "The DFT code and BoltzTraP2 26.3.1", "known_error": "In our tests on 28 metals, its plasma frequencies missed the measured ones by 13% in the median and were mostly too high, most of all in the magnets Fe and FeSn, at 1.7 and 2.6 times the measured."}, "notes": ["BoltzTraP2 interpolated the bands from 497 irreducible k-points. The sums over the Fermi surface are at 300 K, without spin–orbit coupling. The plasma frequency is Drude's, unscreened. All electrons are taken to have one mean free path λ, which isn't calculated. Correlations that make electrons heavier are left out.", "These are the figures of the magnetic order that is given, and can change much with that order.", "The remaining notes are on the crystal's structure and ground state.", "r²SCAN can give a metal moments that are too large, or that the real one lacks, and can choose the wrong order."], "values": {"plasma_frequency_eV": 4.98, "rms_fermi_velocity_1e5_m_per_s": 5.72, "resistivity_times_mean_free_path_1e-16_ohm_m2": 12.5, "lowest_plasma_frequency_eV": 4.74, "highest_plasma_frequency_eV": 5.17, "resistivity_times_mean_free_path_along_best_axis_1e-16_ohm_m2": 10.7, "resistivity_times_mean_free_path_along_worst_axis_1e-16_ohm_m2": 14.6, "spin_polarisation_of_current_percent": 37}, "structure": {"cell": {"a": 3.914, "b": 5.085, "c": 7.609}, "sites": [["Mg", "4i", 0, 0, 0.2968], ["Mn", "2b", 0, 0.5, 0.5], ["Ni", "4g", 0, 0.275, 0]], "relaxed_in": "r²SCAN", "starting_structure": "a calculated one from the Alexandria database"}, "ground_state": {"method": "r²SCAN", "program": "dft", "energy_above_hull_meV_per_atom": 87, "magnetic_order": "ferromagnetic"}, "notes_on_the_results": {"notes": ["The plasma frequency is 5.17 eV along a, 5.03 along b and 4.74 along c, with a root mean square of 4.98.", "The resistivity times λ is 10.7 × 10⁻¹⁶ Ω m² along a, 12.8 along b and 14.6 along c, with a harmonic mean of 12.5.", "The mean plasma frequency is 4.13 eV for the majority spin and 2.80 eV for the minority spin, which add in squares. In these sums the two spins have 0.22 and 0.22 states per eV and atom, with root-mean-square velocities of 6.73 and 4.51 × 10⁵ m/s. With one relaxation time, the current's spin polarisation is 37%, in favour of the majority spin."]}, "run_times": {"this_property": ["r²SCAN single point with band energies, 3 runs (5 atoms, 1,536 k-points, spin-polarised): from 8 s (bands at 188 k-points) to 14 s (bands at 497 k-points) on 16 vCPUs (AMD EPYC), summing to 33 s.", "BoltzTraP2, band interpolation and Boltzmann transport, 2 runs (5 atoms, 9 bands): 16 s (188 irreducible k-points) and 18 s (497 irreducible k-points) on 4 vCPUs (AMD EPYC).", "Together these used 11 vCPU-minutes."]}}